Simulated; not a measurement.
{"formula": "Rb2CrTiS4", "space_group": "Fddd", "property": "band gap", "method": {"name": "HSE06, without phonons or spin–orbit coupling", "program": "dft", "known_error": "In our tests on 44 magnetic insulators of 3d metals, HSE06 missed the measured gap, mostly an edge of absorption, by 0.7 eV on average, and was usually too wide."}, "notes": ["The least direct gap is taken within one spin.", "HSE06's band edges were sought on its k-mesh, at points where the ground state's bands lie at or near their edges, and where its own levels pointed to a narrower gap. So a place that symmetry doesn't fix is usually taken from those bands, and is only rough.", "HSE06 can open a false gap in a magnetic chalcogenide, pnictide or intermetallic compound of V, Cr, Fe, Co or Ni that is really a metal, or make a real gap far too wide: in one of our tests three times the measured one.", "Coordinates of k are in the reciprocal axes of the conventional cell.", "The remaining notes are on the crystal's structure and ground state.", "r²SCAN+rVV10 can choose the wrong magnetic order, or give one to a crystal that really has none.", "r²SCAN puts the magnetic metals Cr, Fe and Co too low in energy beside many of their compounds, so this crystal's energy above the hull may be too high."], "caution": "The crystal's structure or ground state is in some doubt; see the notes after the results.", "values": {"band_gap_eV": 1.59, "gap_type": "indirect", "valence_top_at": "near k = (0.5, 0.37, 0.04)", "conduction_bottom_at": "near k = (0.33, 1, 1)", "least_direct_gap_eV": 1.65, "least_direct_gap_at": "near k = (0.37, 1, 1)"}, "structure": {"origin_choice": 2, "cell": {"a": 5.831, "b": 13.571, "c": 22.707}, "sites": [["Rb", "16g", 0.125, 0.125, 0.3016], ["Cr", "8a", 0.125, 0.125, 0.125], ["Ti", "8b", 0.125, 0.125, 0.625], ["S", "32h", 0.1194, 0.2747, 0.8243]], "relaxed_in": "r²SCAN+rVV10", "starting_structure": "a calculated one from the Alexandria database"}, "ground_state": {"method": "r²SCAN+rVV10", "program": "dft", "energy_above_hull_meV_per_atom": 79, "band_gap_eV": 0.31, "magnetic_order": "ferromagnetic", "kind_of_order_is_decided_in_this_method": false}, "notes_on_the_results": {"notes": ["At their nearest, the two edges' k-points lie 0.24 Å⁻¹ apart.", "Both edges belong to the majority spin.", "The remaining notes are on the crystal's structure and ground state.", "The magnetic order is undecided, since the lowest states are too close to rank with confidence.", "The gap depends on the order: in r²SCAN+rVV10 and on the same k-points, another state, with opposed spins and no net moment, has a gap that is 0.13 eV wider."]}, "run_times": {"this_property": ["HSE06 single point with band energies (16 atoms, 24 k-points, bands at 3 k-points, spin-polarised): 65 s on 16 vCPUs (Intel Xeon)."]}}